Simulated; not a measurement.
{"formula": "La6Ag2N", "space_group": "P2_1/c", "property": "magnetic ground state among collinear orders", "method": {"name": "r²SCAN", "program": "dft", "known_error": "On metals with no moment on V to Ni or in an f shell in our tests, it told rightly whether a magnet has a net moment or is an antiferromagnet in 4 of 7, gave moments to 7 of 18 that have no magnetic order, and made weak magnets' moments several times too large. Its competing phases and elements may have used any of our builds. Put on one zero, their energies agreed within 0.13 meV per atom in nine of ten, but about one magnetic run in fifty ended in another state."}, "notes": ["The moments are spins alone, and a site's is that within a sphere whose radius is about 0.4 of its atom's shortest bond.", "A label such as La1 counts that element's sites, in the structure's order.", "The polarisation is averaged over about 0.1 eV."], "caution": "Some of these results are doubtful; see the notes after them.", "values": {"magnetic_order": "ferromagnetic", "kind_of_order_is_decided_in_this_method": false, "net_moment_μB_per_formula_unit": 0.74, "magnetisation_T": 0.032, "site_moments_μB": {"La1": 0.04}, "spin_polarisation_at_fermi_level_percent": 3}, "structure": {"cell": {"a": 6.868, "b": 7.482, "c": 12.57, "beta": 122.74}, "sites": [["La", "4e", 0.1161, 0.0219, 0.2361], ["La", "4e", 0.2245, 0.7095, 0.0518], ["La", "4e", 0.3597, 0.1797, 0.0502], ["Ag", "4e", 0.306, 0.0902, 0.7451], ["N", "2a", 0, 0, 0]], "relaxed_in": "r²SCAN", "starting_structure": "a calculated one from the Alexandria database"}, "ground_state": {"method": "r²SCAN", "program": "dft", "energy_above_hull_meV_per_atom": 29}, "notes_on_the_results": {"notes": ["The magnetic order is undecided, since a rougher run with opposed spins, which are slight within the atomic spheres, ended near or below parallel spins and wasn't followed up. The values are for the lowest of the other states. The pairs that N bridges at over 140° are La–N–La at 5.15 Å (180°) and 5.26 Å (180°). DFT often gives a metal weak moments that the real one lacks, so this one's may not be real.", "No state is clearly lower than this one, of those found from ten collinear starts. One rougher run, whose opposed spins are slight within the atomic spheres, ended 1.7 meV per magnetic atom below parallel spins, and isn't counted among the other states. The atoms that count as magnetic here are 2/3 of the La."]}}